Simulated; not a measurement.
{"material": "amorphous SiO₂/largely crystalline HfO₂ with an oxide layer of 75% Sc and 25% Ag", "family": "dipole layers between amorphous silica and largely crystalline hafnia", "design": {"dopant": "Sc", "codopant": "Ag", "share": 25}, "added_cations_1e14_per_cm2": {"Ag": 1.81, "Sc": 5.44}, "method": "Learned potentials made this structure. NEP89 quenched the two films, and PET-MAD relaxed them, and then, with every mass set to 25 u, melted the middle of the stack at 5000 K, held it at 3200 K for 4.5 ps, cooled it to 1400 K in 9 ps and then to 100 K, and relaxed it. r²SCAN at 500 eV (PAW, Γ point, dipole correction) then relaxed it for up to 12 steps, towards 0.12 eV/Å. Atoms tagged 0 stayed where the potentials put them, and those tagged 2 moved as one body. The undoped stacks' and crystalline oxides' values were calculated beforehand in the DFT code, with the same PAW files. A threshold shift is the vacuum step of a blank, which is the same stack with a layer of HfO₂, less this stack's.", "check_against_measurements": "This method missed its check: for six elements, differences between mean shifts were 0.32 V off, where 0.25 was allowed and predicting no change gives 0.44. That supports a large change's direction, and not its size. The other quantities are unchecked. No measured shift was compared for Ag. Measured with Sc alone, in other stacks: −0.05 V for a whole film of its oxide, with fixed charge taken out (Adachi et al., ECS Transactions 11(4), 157, 2007).", "limits": "There is no silicon channel, gate metal or fixed charge, and the layer was put at the interface by hand. The potentials have no explicit long-range electrostatics. PET-MAD's energies favour large dipoles more than r²SCAN's do, so it probably exaggerates differences between layers. The slab's free faces can set its gap. The melt's height is fixed by an assumed volume for each oxide, which the added thickness mostly repeats.", "note": "This is one small glass. Its step scatters from glass to glass by 0.6 to 1.2 V, depending on the layer, so only the mean of many is a prediction. A state's shares are as the DFT code divides it among the atoms, and another division would give other shares.", "zero_of_the_shifts": "The blank only adds HfO₂ to HfO₂, which should shift nothing, yet its vacuum step lies 0.26 ± 0.05 V from that of the stack with no layer, for an unknown cause. So the zero of these shifts is unsure by about that much, and those from the blank were mostly more negative than the measured ones.", "threshold_shift_of_all_cells_V": {"mean": -0.388, "standard_error": 0.074, "cells": 125, "mean_from_the_stack_with_no_layer": -0.122}, "r2SCAN": {"vacuum_step_hafnia_less_silica_eV": -1.181, "slab_gap_eV": 3.391, "highest_filled_state_shares": {"O": 0.29, "Si": 0.0, "Hf": 0.01, "Ag": 0.66, "Sc": 0.03}, "lowest_empty_state_shares": {"O": 0.5, "Si": 0.01, "Hf": 0.21, "Ag": 0.24, "Sc": 0.05}, "threshold_shift_V": -0.479, "largest_force_left_eV_per_angstrom": 0.11, "dopants": {"Ag": {"effective_coordination_number": 4.66, "oxygen_bond_angstrom": 2.495, "share_of_its_oxygens_on_Si": 0.1, "share_of_its_oxygens_on_Hf": 0.7}, "Sc": {"effective_coordination_number": 4.36, "oxygen_bond_angstrom": 2.04, "share_of_its_oxygens_on_Si": 0.32, "share_of_its_oxygens_on_Hf": 0.63}}, "Si_O_Si_bridges": 44, "oxygens_on_one_Si": 8, "O_O_bonds": 0}, "structure_from_the_learned_potentials": {"cell_angstrom": [10.5, 10.5, 29.0], "elements": "O O O O O O Si O O O O Si O Si O O O O O O Si Si O O O Si O O Si Si O O Si O O O Si Si O O O Si O Si O Si O O O O O Si Si Si O O Si Si O Si O Si O Si O O O Si O O O Si O Hf Hf O O Hf O Hf Hf O O Hf O O Hf O O O O O Hf Hf Hf O O O O O O Hf O Hf O O O Hf O Hf O Hf Hf Hf O O Hf O O O O O O Hf O O O O O O O O Hf O O O Hf Hf O O Hf Hf O O O O Ag O Ag O Sc Sc O Sc Sc O Sc O O Sc O O", "tags": "011100101001001010101011100101000010110010110100011001110010010011011101122211221122222221111111222122221222111221111121211112221121122121222111111111111111111111", "positions_angstrom": [[5.513, 0.102, 5.645], [10.011, 0.55, 10.039], [0.234, 6.602, 12.232], [6.31, 6.983, 10.335], [1.048, 9.253, 6.409], [4.401, 6.578, 8.533], [4.332, 3.585, 9.747], [0.268, 1.223, 5.604], [5.638, 6.04, 12.724], [9.171, 1.807, 7.59], [7.974, 6.078, 5.476], [4.397, 5.078, 12.391], [6.774, 4.021, 6.454], [9.333, 6.546, 8.218], [0.521, 9.905, 17.941], [2.059, 8.61, 8.722], [9.608, 8.885, 11.442], [5.366, 3.629, 8.536], [9.457, 6.707, 9.838], [2.837, 3.448, 9.096], [5.161, 7.662, 9.454], [8.251, 4.642, 6.254], [3.716, 0.358, 11.993], [2.423, 1.964, 13.712], [4.366, 4.824, 10.792], [6.03, 10.327, 8.659], [4.247, 4.987, 6.491], [6.042, 0.182, 10.256], [10.263, 1.562, 8.743], [2.487, 8.272, 10.197], [8.074, 7.434, 7.663], [4.642, 2.486, 6.237], [9.298, 1.867, 5.97], [9.106, 3.44, 5.532], [6.008, 1.166, 12.768], [2.879, 0.58, 6.144], [5.157, 1.01, 11.388], [1.581, 5.864, 11.721], [4.71, 0.629, 8.118], [7.489, 8.835, 5.549], [5.853, 1.842, 16.518], [4.408, 0.924, 6.528], [2.1, 6.749, 10.489], [2.253, 1.149, 12.336], [7.22, 0.104, 7.606], [6.566, 7.13, 11.941], [5.75, 8.758, 8.422], [9.016, 5.047, 7.644], [2.831, 7.26, 6.588], [2.019, 1.994, 10.991], [1.608, 9.328, 10.994], [1.318, 0.357, 6.524], [1.547, 7.996, 7.315], [1.57, 3.248, 10.11], [6.142, 8.564, 12.433], [1.226, 4.422, 11.14], [7.268, 7.373, 6.23], [4.265, 6.544, 6.911], [9.52, 9.2, 15.865], [5.257, 3.793, 6.923], [1.049, 0.831, 8.061], [0.291, 10.036, 16.27], [5.643, 7.14, 6.269], [7.098, 10.354, 5.994], [4.77, 2.38, 10.695], [4.075, 8.4, 10.423], [0.276, 7.023, 7.598], [0.178, 10.08, 11.193], [0.781, 4.45, 14.387], [0.204, 3.003, 9.302], [8.124, 0.929, 5.332], [9.487, 7.25, 11.388], [0.8, 2.451, 18.797], [0.443, 1.924, 23.237], [0.444, 7.179, 23.236], [5.696, 3.077, 23.659], [2.868, 5.687, 12.743], [4.682, 6.414, 16.564], [9.197, 8.329, 23.66], [9.194, 9.764, 22.132], [0.255, 0.634, 19.521], [0.43, 1.052, 15.773], [2.189, 8.326, 23.662], [7.443, 7.18, 23.24], [7.443, 0.675, 21.651], [3.943, 0.675, 21.649], [2.194, 4.513, 22.139], [5.694, 8.328, 23.668], [9.194, 5.886, 23.609], [3.775, 2.651, 18.91], [2.671, 2.975, 16.299], [2.609, 7.429, 18.942], [5.522, 3.365, 17.908], [5.481, 10.294, 16.629], [7.316, 5.877, 19.417], [7.364, 4.351, 18.001], [7.447, 3.401, 21.844], [3.944, 5.926, 21.654], [0.447, 5.918, 21.656], [7.527, 3.53, 14.337], [0.445, 3.392, 21.846], [3.943, 7.177, 23.24], [5.691, 0.637, 23.606], [2.193, 9.762, 22.13], [6.657, 9.432, 15.253], [0.444, 8.642, 21.837], [2.196, 5.884, 23.61], [5.695, 4.517, 22.134], [5.615, 9.936, 20.044], [4.196, 0.879, 19.634], [3.044, 5.896, 15.582], [5.693, 9.765, 22.136], [9.197, 4.515, 22.138], [7.447, 0.291, 19.437], [9.216, 9.903, 20.058], [7.167, 9.756, 17.753], [2.225, 3.776, 18.182], [8.934, 1.67, 18.896], [2.192, 3.074, 23.667], [5.589, 6.786, 18.612], [3.944, 3.4, 21.85], [5.562, 4.353, 16.026], [4.308, 0.255, 14.998], [3.939, 6.065, 19.631], [2.396, 4.732, 20.008], [9.193, 0.634, 23.604], [3.945, 8.648, 21.851], [0.443, 0.668, 21.652], [8.139, 6.804, 12.151], [5.635, 4.673, 20.03], [7.443, 5.927, 21.656], [9.298, 3.934, 16.396], [7.98, 8.084, 16.504], [9.194, 3.076, 23.664], [5.692, 5.886, 23.608], [6.08, 1.774, 19.158], [7.444, 1.931, 23.233], [2.587, 9.081, 17.864], [7.443, 8.648, 21.849], [2.192, 0.632, 23.602], [3.943, 1.927, 23.235], [9.483, 3.58, 18.342], [2.262, 10.272, 19.85], [8.36, 7.192, 18.323], [6.508, 6.794, 15.861], [0.738, 0.44, 12.486], [0.144, 6.824, 19.471], [9.01, 6.51, 15.641], [9.701, 2.597, 14.432], [4.459, 3.83, 13.403], [2.499, 1.117, 15.528], [0.121, 5.438, 15.894], [4.28, 8.44, 16.848], [5.569, 9.889, 13.669], [2.667, 4.204, 14.592], [3.969, 4.948, 17.911], [7.587, 4.945, 15.746], [9.044, 4.715, 19.947], [3.725, 0.257, 17.743], [5.846, 2.752, 14.552], [1.814, 9.445, 15.964], [0.604, 4.956, 17.844]]}, "structure_after_r2SCAN": {"cell_angstrom": [10.5, 10.5, 29.0], "elements": "O O O O O O Si O O O O Si O Si O O O O O O Si Si O O O Si O O Si Si O O Si O O O Si Si O O O Si O Si O Si O O O O O Si Si Si O O Si Si O Si O Si O Si O O O Si O O O Si O Hf Hf O O Hf O Hf Hf O O Hf O O Hf O O O O O Hf Hf Hf O O O O O O Hf O Hf O O O Hf O Hf O Hf Hf Hf O O Hf O O O O O O Hf O O O O O O O O Hf O O O Hf Hf O O Hf Hf O O O O Ag O Ag O Sc Sc O Sc Sc O Sc O O Sc O O", "tags": "011100101001001010101011100101000010110010110100011001110010010011011101122211221122222221111111222122221222111221111121211112221121122121222111111111111111111111", "positions_angstrom": [[5.513, 0.102, 5.645], [9.996, 0.534, 10.022], [0.21, 6.596, 12.223], [6.289, 6.969, 10.335], [1.048, 9.253, 6.409], [4.401, 6.578, 8.533], [4.333, 3.569, 9.755], [0.268, 1.223, 5.604], [5.594, 6.03, 12.726], [9.171, 1.807, 7.59], [7.974, 6.078, 5.476], [4.347, 5.064, 12.411], [6.774, 4.021, 6.454], [9.333, 6.546, 8.218], [0.407, 9.856, 17.97], [2.059, 8.61, 8.722], [9.566, 8.87, 11.433], [5.366, 3.629, 8.536], [9.445, 6.702, 9.833], [2.837, 3.448, 9.096], [5.15, 7.666, 9.456], [8.251, 4.642, 6.254], [3.676, 0.325, 11.961], [2.409, 1.893, 13.728], [4.342, 4.796, 10.814], [6.03, 10.327, 8.659], [4.247, 4.987, 6.491], [6.041, 0.17, 10.26], [10.263, 1.562, 8.743], [2.471, 8.258, 10.198], [8.074, 7.434, 7.663], [4.642, 2.486, 6.237], [9.298, 1.867, 5.97], [9.106, 3.44, 5.532], [5.938, 1.121, 12.804], [2.879, 0.58, 6.144], [5.129, 0.977, 11.393], [1.56, 5.864, 11.718], [4.71, 0.629, 8.118], [7.489, 8.835, 5.549], [5.674, 1.715, 16.534], [4.408, 0.924, 6.528], [2.086, 6.734, 10.477], [2.226, 1.122, 12.329], [7.22, 0.104, 7.606], [6.542, 7.101, 11.94], [5.75, 8.758, 8.422], [9.016, 5.047, 7.644], [2.831, 7.26, 6.588], [2.006, 1.999, 11.007], [1.57, 9.293, 10.996], [1.318, 0.357, 6.524], [1.547, 7.996, 7.315], [1.571, 3.248, 10.112], [6.141, 8.545, 12.433], [1.219, 4.422, 11.134], [7.268, 7.373, 6.23], [4.265, 6.544, 6.911], [9.39, 9.081, 15.941], [5.257, 3.793, 6.923], [1.049, 0.831, 8.061], [0.176, 9.914, 16.3], [5.643, 7.14, 6.269], [7.098, 10.354, 5.994], [4.767, 2.351, 10.691], [4.06, 8.396, 10.424], [0.276, 7.023, 7.598], [0.145, 10.059, 11.184], [0.694, 4.354, 14.4], [0.208, 2.996, 9.301], [8.124, 0.929, 5.332], [9.459, 7.236, 11.385], [0.651, 2.347, 18.866], [0.291, 1.835, 23.305], [0.292, 7.09, 23.303], [5.544, 2.988, 23.726], [2.83, 5.698, 12.754], [4.536, 6.306, 16.638], [9.045, 8.24, 23.728], [9.042, 9.675, 22.199], [0.108, 0.527, 19.581], [0.332, 0.91, 15.738], [2.037, 8.238, 23.729], [7.291, 7.092, 23.308], [7.291, 0.586, 21.718], [3.791, 0.586, 21.716], [2.042, 4.424, 22.206], [5.542, 8.24, 23.736], [9.042, 5.798, 23.677], [3.622, 2.518, 18.951], [2.557, 2.854, 16.333], [2.486, 7.306, 18.972], [5.357, 3.222, 17.928], [5.335, 10.156, 16.668], [7.158, 5.75, 19.477], [7.202, 4.222, 18.059], [7.295, 3.312, 21.912], [3.792, 5.837, 21.721], [0.295, 5.829, 21.724], [7.396, 3.426, 14.4], [0.293, 3.303, 21.914], [3.791, 7.088, 23.308], [5.539, 0.548, 23.673], [2.041, 9.673, 22.198], [6.537, 9.311, 15.292], [0.292, 8.553, 21.905], [2.044, 5.796, 23.678], [5.543, 4.429, 22.202], [5.478, 9.836, 20.117], [4.047, 0.761, 19.697], [2.898, 5.79, 15.652], [5.541, 9.676, 22.204], [9.045, 4.426, 22.205], [7.304, 0.179, 19.487], [9.071, 9.802, 20.12], [7.006, 9.639, 17.806], [2.079, 3.653, 18.224], [8.793, 1.552, 18.943], [2.04, 2.985, 23.734], [5.423, 6.655, 18.662], [3.792, 3.311, 21.917], [5.413, 4.236, 16.07], [4.184, 0.097, 15.014], [3.789, 5.928, 19.694], [2.251, 4.604, 20.06], [9.04, 0.545, 23.672], [3.792, 8.56, 21.919], [0.291, 0.579, 21.72], [8.116, 6.766, 12.143], [5.483, 4.58, 20.107], [7.29, 5.838, 21.724], [9.159, 3.811, 16.461], [7.836, 7.958, 16.546], [9.042, 2.988, 23.731], [5.54, 5.798, 23.676], [5.928, 1.644, 19.177], [7.292, 1.842, 23.301], [2.448, 8.963, 17.909], [7.291, 8.56, 21.917], [2.04, 0.543, 23.67], [3.791, 1.838, 23.302], [9.335, 3.466, 18.401], [2.113, 10.158, 19.919], [8.184, 7.063, 18.376], [6.358, 6.672, 15.925], [0.709, 0.421, 12.471], [0.027, 6.685, 19.5], [8.873, 6.384, 15.706], [9.576, 2.455, 14.449], [4.38, 3.816, 13.421], [2.386, 1.006, 15.532], [-0.012, 5.295, 15.921], [4.135, 8.333, 16.887], [5.512, 9.828, 13.692], [2.577, 4.116, 14.624], [3.82, 4.816, 17.961], [7.443, 4.825, 15.824], [8.892, 4.599, 20.006], [3.6, 0.125, 17.81], [5.709, 2.661, 14.583], [1.681, 9.289, 16.009], [0.467, 4.84, 17.877]]}, "run_times": ["melt and quench of 2 cells with the learned potential PET-MAD, 64 runs (162 atoms): 1,986 to 4,595 s each on 4 vCPUs (AMD EPYC, Intel Xeon).", "r²SCAN relaxation, 125 runs (162 atoms): 136 to 668 s each on 16 vCPUs (AMD EPYC, Intel Xeon).", "HSE06 single point, 4 runs (162 atoms): 524 to 683 s each on 16 vCPUs (AMD EPYC)."]}